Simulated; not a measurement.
{"formula": "Sc5Co4In", "space_group": "P4/mmm", "property": "relaxed structure and formation energy", "method": {"name": "r²SCAN", "program": "dft", "known_error": "On magnetic metals in our tests, it missed measured formation enthalpies by 0.08 eV per atom and volumes by 2% on average. Its competing phases and elements may have used any of our builds. Put on one zero, their energies agreed within 0.13 meV per atom in nine of ten, but about one magnetic run in fifty ended in another state."}, "notes": ["A learned potential took the relaxation's first steps, and DFT finished it. No distortion of lower symmetry was looked for, except any that an order of spins or orbitals brings, so the crystal may be unstable against one.", "The hull is built from a list of measured and predicted phases of these elements, in the same method. Most of those were relaxed by a learned potential and then loosely by DFT, which in a few left the potential's cell as it was.", "In our tests the cohesive energies of 22 transition metals missed by 0.4 eV per atom on average, and a compound carries its elements' errors in proportion.", "The states at the Fermi level are averaged over about 0.1 eV.", "A label such as Sc1 counts that element's sites, in the structure's order.", "The formation energy is relative to hcp Sc (ferromagnetic in r²SCAN, unlike the real metal; the moments lower that metal by about 40 meV per Sc atom), ferromagnetic fcc Co (lower in r²SCAN than its usual form) and tetragonal In.", "Our list of phases has no other structure of this formula, so none was compared.", "r²SCAN puts the magnetic metals Cr, Fe and Co too low in energy beside many of their compounds, so one that has been made can seem unstable, most of all where that element is among its competing phases. In our tests, the formation energies of CoSb, Co₂P, Zr₂Co, HfCo₂, FeGe, FeSi and Cr₃Si lay about 0.1 to 0.2 eV per atom above measured ones, but those of Pt's alloys with Cr or Fe (CrPt₃, FePt, FePt₃ and Fe₃Pt) lay about as far below.", "r²SCAN can give a metal moments that are too large, or that the real one lacks, and can choose the wrong order."], "caution": "Some of these results are doubtful; see the notes after them.", "structure": {"cell": {"a": 3.186, "c": 16.73}, "sites": [["Sc", "1a", 0, 0, 0], ["Sc", "2g", 0, 0, 0.186], ["Sc", "2g", 0, 0, 0.3705], ["Co", "2h", 0.5, 0.5, 0.0939], ["Co", "2h", 0.5, 0.5, 0.2844], ["In", "1d", 0.5, 0.5, 0.5]], "relaxed_in": "r²SCAN", "before_relaxation": {"source": "a calculated one from the Alexandria database", "space_group": "P4/mmm", "cell": {"a": 3.128, "c": 17.233}, "sites": [["Sc", "1a", 0, 0, 0], ["Sc", "2g", 0, 0, 0.1814], ["Sc", "2g", 0, 0, 0.3623], ["Co", "2h", 0.5, 0.5, 0.0906], ["Co", "2h", 0.5, 0.5, 0.2759], ["In", "1d", 0.5, 0.5, 0.5]]}}, "values": {"formation_energy_eV_per_atom": -0.363, "energy_above_hull_meV_per_atom": 4, "cohesive_energy_eV_per_atom": 4.51, "band_gap_eV": 0.0, "states_at_fermi_level_per_eV_per_atom": 0.34, "unenhanced_sommerfeld_coefficient_mJ_per_K2_per_mol_of_atoms": 0.79, "density_g_per_cm3": 5.62, "volume_Å3_per_atom": 16.99, "magnetic_order": "ferromagnetic", "kind_of_order_is_decided_in_this_method": false, "net_moment_μB_per_formula_unit": 1.67, "dimensions_of_bonding": 3, "is_polar": false, "nearest_neighbours_Å": {"Sc–Co": 2.67, "Sc–In": 3.13}, "neighbours": {"Sc1": "8 Co at 2.75 Å and 6 Sc (2 at 3.11 and 4 at 3.19 Å)", "Sc2": "8 Co (4 at 2.73 and 4 at 2.79 Å) and 6 Sc (1 at 3.09, 1 at 3.11 and 4 at 3.19 Å)", "Sc3": "4 Co at 2.67 Å, 5 Sc (1 at 3.09 and 4 at 3.19 Å) and 4 In at 3.13 Å", "Co1": "8 Sc (4 at 2.73 and 4 at 2.75 Å) and 6 Co (1 at 3.14 and 5 at 3.19 Å)", "Co2": "8 Sc (4 at 2.67 and 4 at 2.79 Å) and 5 Co at 3.19 Å", "In": "8 Sc at 3.13 Å and 4 In at 3.19 Å"}, "shortest_distances_of_other_pairs_Å": {"Co–In": 3.61}, "lowest_mixture_of_other_formulas": [{"formula": "Sc3Co2In", "space_group": "P4/mmm", "share_of_atoms": 0.6, "formation_energy_eV_per_atom": -0.415, "structure_is_from": "OQMD"}, {"formula": "ScCo", "space_group": "Pm-3m", "share_of_atoms": 0.4, "formation_energy_eV_per_atom": -0.295, "structure_is_from": "the Materials Project"}], "energy_above_that_mixture_meV_per_atom": 4}, "notes_on_the_results": {"notes": ["The relaxed crystal is itself among the listed phases, one from Alexandria.", "The magnetic order is undecided, since the lowest states are too close to rank with confidence."]}, "run_times": {"relaxation_and_ground_state": ["The learned potential PET-OMat, first guess at the structure, which DFT may not use (10 atoms): 7 s on 4 vCPUs (AMD EPYC).", "r²SCAN single point, 2 runs (10 atoms, spin-polarised): 21 s (64 k-points) and 60 s (288 k-points, light settings) on 4 vCPUs (AMD EPYC).", "r²SCAN single point, 3 runs (20 atoms, 144 k-points, spin-polarised, light settings): 26 s to 4.8 min each on 16 vCPUs (AMD EPYC), summing to 5.7 min.", "r²SCAN relaxation, 5 runs (spin-polarised): from 17 s (10 atoms, 256 k-points, 5 steps) to 2.1 min (40 atoms, 72 k-points, 6 steps) on 16 vCPUs (AMD EPYC), summing to 3.5 min.", "r²SCAN single point, 10 runs (10 atoms): from 14 s (288 k-points, light settings) to 62 s (484 k-points, spin-polarised) on 4 vCPUs (AMD EPYC), summing to 4.8 min.", "r²SCAN single point, 19 runs (spin-polarised): from 13 s (20 atoms, 144 k-points, light settings) to 45 s (40 atoms, 108 k-points, light settings) on 16 vCPUs (AMD EPYC), summing to 6.6 min.", "r²SCAN single point with band energies (10 atoms, 484 k-points, bands at 162 k-points, spin-polarised): 22 s on 16 vCPUs (AMD EPYC).", "Together these used 4.7 vCPU-hours."]}}